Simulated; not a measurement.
{"formula": "CaLaMnMoO6", "space_group": "Pc", "property": "Bader charges", "method": {"name": "r²SCAN+U (U = 1.7 eV on Mn and 2.7 eV on Mo), with Bader's analysis of the density", "program": "our DFT code", "known_error": "In our tests on over 100 crystals, our DFT code's and VASP's mean charges of an element differed by 0.01 e in the median, and by about 0.3 e at most, in perchlorates, where our DFT code's match a calculation with all the electrons."}, "notes": ["A Bader charge is not an oxidation state: in a salt it's usually smaller, and in an alloy it also counts how the atoms share the space.", "Our own script averages the atoms' charges, and gives any maximum of the density on a bond between two like atoms of a non-metal or metalloid to those atoms.", "The remaining notes are on the crystal's structure and ground state.", "The gap in r²SCAN+U may be too narrow, but a U on Mo or W can also open a gap in a crystal that is really a metal.", "r²SCAN+U can choose the wrong magnetic order, or give one to a crystal that really has none."], "structure": {"cell": {"a": 5.546, "b": 5.689, "c": 9.665, "beta": 124.23}, "sites": [["Ca", "2a", 0, 0.1949, 0], ["La", "2a", 0.4699, 0.2994, 0.4898], ["Mn", "2a", 0.2326, 0.2482, 0.7446], ["Mo", "2a", 0.732, 0.2486, 0.244], ["O", "2a", 0.0725, 0.0547, 0.2931], ["O", "2a", 0.3871, 0.4419, 0.1941], ["O", "2a", 0.5003, 0.0273, 0.6963], ["O", "2a", 0.5922, 0.2834, 0.003], ["O", "2a", 0.8852, 0.2127, 0.4884], ["O", "2a", 0.9619, 0.4703, 0.7984]], "relaxed_in": "r²SCAN+U (U = 1.7 eV on Mn and 2.7 eV on Mo)", "starting_structure": "a calculated one from the Alexandria database"}, "values": {"mean_charges_e": {"Ca": 1.61, "La": 2.15, "Mn": 1.56, "Mo": 2.6, "O": -1.32}, "mean_basin_volumes_Å3": {"Ca": 11.8, "La": 17.6, "Mn": 9.3, "Mo": 9.2, "O": 13.0}}, "ground_state": {"method": "r²SCAN+U", "program": "our DFT code", "energy_above_hull_meV_per_atom": 13, "magnetic_order": "antiferromagnetic"}, "run_times": {"this_property": ["Our DFT code, r²SCAN+U single point with Bader charges (40 atoms, 75 k-points, spin-polarised): 84 s on 16 vCPUs (AMD EPYC)."]}}